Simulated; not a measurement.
{"formula": "CaPbF6", "space_group": "Fm-3m", "property": "large polarons", "method": {"name": "r²SCAN, by Fröhlich's model and Feynman's solution of it, from the band masses, the Born charges and the vibrations at Γ", "program": "dft", "known_error": "In our tests on six simple semiconductors and halides, the electrons' coupling lay within 20% of the value that follows from measurements in five (listed by Devreese, arXiv:cond-mat/0004497) and was half of it in CuCl (whose measured phonon we took from memory), and holes, edges of d or f bands and compounds of Pb, Bi or Po weren't tested."}, "notes": ["Spin–orbit coupling is left out. Where an edge is made of the levels of Pb, other than s levels, it can change that carrier's mass severalfold, and the other values change with the mass.", "Masses are in electron masses, at the polar phonons' energy from each band edge, and α is the Fröhlich coupling. The model leaves out short-range forces, which can trap a carrier whatever its α.", "The remaining notes are on the crystal's structure and ground state.", "The gap of a halide in r²SCAN is typically 25 to 35% too narrow, by our tests."], "caution": "Some of these results are doubtful; see the notes after them.", "values": {"electron_frohlich_coupling": null, "electron_polaron_binding_meV": null, "electron_polaron_mass_m_e": null, "hole_frohlich_coupling": null, "hole_polaron_binding_meV": null, "hole_polaron_mass_m_e": null, "mean_longitudinal_polar_phonon_meV": null}, "structure": {"cell": {"a": 8.622}, "sites": [["Ca", "4a", 0, 0, 0], ["Pb", "4b", 0.5, 0.5, 0.5], ["F", "24e", 0.2603, 0, 0]], "relaxed_in": "r²SCAN", "starting_structure": "a calculated one from the Materials Project"}, "ground_state": {"method": "r²SCAN", "program": "dft", "energy_above_hull_meV_per_atom": 8, "magnetic_order": "none"}, "notes_on_the_results": {"notes": ["A vibration at Γ is imaginary, at 30i cm⁻¹, so the crystal would distort. That vibration's kinetic energy is 100% F.", "ε∞ is 1.97. What follows is for the undistorted crystal, and leaves out any vibration that stays imaginary with the long wave's own field. By the others, 1/ε∞ − 1/ε₀, as a mean over directions, is 0.312. The longitudinal polar modes that screen most lie between 25 and 72 meV. Of all this, only ε∞ counts as a value.", "Electrons, at Γ: the conductivity mass is 0.99, and α uses ⟨√m⟩² = 0.99. Summed over the polar modes, α is 5.73, and with a mean phonon of 42 meV the length √(ħ/2mω) is 9.6 Å. The polaron is bound by 268 meV, and its mass is 5.7. The polaron's binding and mass are unsure, since so strongly coupled a carrier may well trap itself and hop, which a large polaron's model doesn't describe. None of these numbers for the electrons counts as a value, since the crystal would distort.", "Holes, at Γ: the conductivity mass is 5.1, and α uses ⟨√m⟩² = 6.5, over 3 bands. Summed over the polar modes, α is 14.65, and with a mean phonon of 42 meV the length √(ħ/2mω) is 3.7 Å. The polaron is bound by 1080 meV, and its mass is 5800. With the band's anisotropy, the coupling is taken to add to the polaron's mass as α = 16.25 would in a round band. The bands' mixing, which is left out, would make the polaron heavier. By direction and band, the masses run from about 2.9 to 83 or more, so one mass stands for them only roughly. The polaron's binding and mass are unsure, since so strongly coupled a carrier may well trap itself and hop, which a large polaron's model doesn't describe. None of these numbers for the holes counts as a value, since the crystal would distort."]}, "run_times": {"this_property": ["r²SCAN DFPT Γ-point phonons, permittivity and Born charges with their ground state (8 atoms, 4×4×4 k-mesh, further k-points of its own for the field's response): 27 s on 4 vCPUs (AMD EPYC).", "r²SCAN single point with band energies (8 atoms, 4×4×4 k-mesh, bands at 49 k-points): 8 s on 4 vCPUs (AMD EPYC).", "Together these used 2.3 vCPU-minutes."]}}